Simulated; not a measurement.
{"series": "Permittivity and gap: anatase TiO₂ with n times 1 V for Ti and 1 N for O, in the lowest arrangement found, stress-free", "what_changes": "the share", "about": "These values are gathered from the members' own records, and the series may have further members that aren't given here. A pair of members is compared in the methods that have both. The methods disagree on it if two put it in opposite orders, each by more than any stated margin, and it's otherwise too close to tell if one is within that margin. Signs are counted likewise. A percentage is null where the mean size is within the margin. Agreement between methods doesn't show that they're right.", "quantities": [{"quantity": "1000 over the mean static permittivity", "methods_and_checks": [{"for": ["n = 0"], "about": "DFT in VASP at 0 K, in small ordered cells, from structures that the learned potential PET-MAD proposed. Each functional has its own relaxations. A ferroelectric cell's permittivity is that of one frozen domain. So a dopant or strain that makes it more polar can lower it here, and yet raise it at room temperature, by bringing the Curie point nearer. No such permittivity has a check against measurements. Of the checks against measurements that bear on such cells, r²SCAN+rVV10 passed 1 and missed 2, as the members' records say."}, {"for": ["n = 1 in 16 formula units, Ti₁₅VO₃₁N", "n = 1 in 8 formula units, Ti₇VO₁₅N", "n = 2 in 8 formula units, Ti₆V₂O₁₄N₂"], "about": "DFT in VASP at 0 K, in small ordered cells, from structures that the learned potential PET-MAD proposed. Each functional has its own relaxations. A ferroelectric cell's permittivity is that of one frozen domain. So a dopant or strain that makes it more polar can lower it here, and yet raise it at room temperature, by bringing the Curie point nearer. No such permittivity has a check against measurements. Of the checks against measurements that bear on such cells, r²SCAN+rVV10 passed 1 and missed 3, as the members' records say. It missed the check of changes with doping and alloying. A doped cell is one arrangement in one shape of cell, either of which can decide the sign of a change."}], "members": [{"member": "n = 0", "r²SCAN+rVV10": 21.0, "PBEsol": 19.3, "LDA": 22.4}, {"member": "n = 1 in 16 formula units, Ti₁₅VO₃₁N", "note": "By formal charges, its ions' shifts give a polarisation in µC/cm² of 4.8 in r²SCAN+rVV10, 4.6 in PBEsol and 4.5 in the LDA.", "r²SCAN+rVV10": 21.6, "PBEsol": 19.8, "LDA": 22.9}, {"member": "n = 1 in 8 formula units, Ti₇VO₁₅N", "note": "By formal charges, its ions' shifts give a polarisation in µC/cm² of 9.2 in r²SCAN+rVV10, 8.7 in PBEsol and 8.7 in the LDA.", "r²SCAN+rVV10": 22.2, "PBEsol": 20.3, "LDA": 23.5}, {"member": "n = 2 in 8 formula units, Ti₆V₂O₁₄N₂", "note": "As the cell repeats, its added V atoms form endless sheets of sites under 4 Å apart. By formal charges, its ions' shifts give a polarisation in µC/cm² of 11 in r²SCAN+rVV10, 10.7 in PBEsol and 10.9 in the LDA. Its own record lists a doubt.", "r²SCAN+rVV10": 24.7, "PBEsol": 22.9, "LDA": 25.6}], "agreement": {"margin": 0.4, "all methods": {"on_each_member's_sign": {"agree": 4, "disagree": 0}, "on_each_pair's_order": {"agree": 6, "disagree": 0}}, "PBEsol against r²SCAN+rVV10": {"on_each_member's_sign": {"agree": 4, "disagree": 0}, "on_each_pair's_order": {"agree": 6, "disagree": 0}, "mean_difference": -1.8, "mean_absolute_difference_as_percent_of_the_mean_size": 8.0, "mean_absolute_difference_in_changes_between_members_as_percent_of_their_mean_size": 5.1}, "LDA against r²SCAN+rVV10": {"on_each_member's_sign": {"agree": 4, "disagree": 0}, "on_each_pair's_order": {"agree": 6, "disagree": 0}, "mean_difference": 1.22, "mean_absolute_difference_as_percent_of_the_mean_size": 5.5, "mean_absolute_difference_in_changes_between_members_as_percent_of_their_mean_size": 12.8}}}, {"quantity": "the permittivity between fields of ±1 MV/cm along the most polarisable axis", "methods_and_checks": [{"for": ["n = 0"], "about": "DFT in VASP at 0 K, in small ordered cells, from structures that the learned potential PET-MAD proposed. Each functional has its own relaxations. Of the checks against measurements that bear on such cells, r²SCAN+rVV10 passed none and missed 1, as the members' records say."}, {"for": ["n = 1 in 16 formula units, Ti₁₅VO₃₁N", "n = 1 in 8 formula units, Ti₇VO₁₅N", "n = 2 in 8 formula units, Ti₆V₂O₁₄N₂"], "about": "DFT in VASP at 0 K, in small ordered cells, from structures that the learned potential PET-MAD proposed. Each functional has its own relaxations. Of the checks against measurements that bear on such cells, r²SCAN+rVV10 passed none and missed 1, as the members' records say. A doped cell is one arrangement in one shape of cell, either of which can decide the sign of a change."}], "members": [{"member": "n = 0", "r²SCAN+rVV10": 57.3, "PBEsol": 62.6, "LDA": 53.1}, {"member": "n = 1 in 16 formula units, Ti₁₅VO₃₁N", "r²SCAN+rVV10": 54.9, "PBEsol": 60.4, "LDA": 50.8}, {"member": "n = 1 in 8 formula units, Ti₇VO₁₅N", "r²SCAN+rVV10": 53.3, "PBEsol": 59.3, "LDA": 48.4}, {"member": "n = 2 in 8 formula units, Ti₆V₂O₁₄N₂", "note": "As the cell repeats, its added V atoms form endless sheets of sites under 4 Å apart. Its own record lists a doubt.", "r²SCAN+rVV10": 45.5, "PBEsol": 49.0, "LDA": 43.0}], "agreement": {"margin": 1.6, "all methods": {"on_each_member's_sign": {"agree": 4, "disagree": 0}, "on_each_pair's_order": {"agree": 5, "disagree": 0, "too_close_to_tell": 1}}, "PBEsol against r²SCAN+rVV10": {"on_each_member's_sign": {"agree": 4, "disagree": 0}, "on_each_pair's_order": {"agree": 5, "disagree": 0, "too_close_to_tell": 1}, "mean_difference": 5.08, "mean_absolute_difference_as_percent_of_the_mean_size": 9.6, "mean_absolute_difference_in_changes_between_members_as_percent_of_their_mean_size": 20.8}, "LDA against r²SCAN+rVV10": {"on_each_member's_sign": {"agree": 4, "disagree": 0}, "on_each_pair's_order": {"agree": 5, "disagree": 0, "too_close_to_tell": 1}, "mean_difference": -3.92, "mean_absolute_difference_as_percent_of_the_mean_size": 7.4, "mean_absolute_difference_in_changes_between_members_as_percent_of_their_mean_size": 19.7}}}, {"quantity": "the gap, in eV", "methods_and_checks": [{"for": ["n = 0"], "about": "DFT in VASP at 0 K, in small ordered cells, from structures that the learned potential PET-MAD proposed. Each functional has its own relaxations, but for the hybrids and any G₀W₀, which are on the r²SCAN+rVV10 structures. Of the checks against measurements that bear on such cells, HSE06 passed 1 and missed none, as the members' records say."}, {"for": ["n = 1 in 16 formula units, Ti₁₅VO₃₁N", "n = 1 in 8 formula units, Ti₇VO₁₅N", "n = 2 in 8 formula units, Ti₆V₂O₁₄N₂"], "about": "DFT in VASP at 0 K, in small ordered cells, from structures that the learned potential PET-MAD proposed. Each functional has its own relaxations, but for the hybrids and any G₀W₀, which are on the r²SCAN+rVV10 structures. Of the checks against measurements that bear on such cells, HSE06 passed 1 and missed none, as the members' records say. A doped cell is one arrangement in one shape of cell, either of which can decide the sign of a change."}], "members": [{"member": "n = 0", "r²SCAN+rVV10": 2.55, "PBEsol": 2.14, "LDA": 2.11, "HSE06": 3.69, "dielectric-dependent hybrid": 3.5, "G₀W₀": 3.91}, {"member": "n = 1 in 16 formula units, Ti₁₅VO₃₁N", "r²SCAN+rVV10": 2.21, "PBEsol": 1.84, "LDA": 1.78, "HSE06": 3.28, "dielectric-dependent hybrid": 3.12}, {"member": "n = 1 in 8 formula units, Ti₇VO₁₅N", "r²SCAN+rVV10": 1.97, "PBEsol": 1.61, "LDA": 1.54, "HSE06": 3.02, "dielectric-dependent hybrid": 2.85}, {"member": "n = 2 in 8 formula units, Ti₆V₂O₁₄N₂", "note": "As the cell repeats, its added V atoms form endless sheets of sites under 4 Å apart. Its own record lists a doubt.", "r²SCAN+rVV10": 1.51, "PBEsol": 1.17, "LDA": 1.1, "HSE06": 2.47, "dielectric-dependent hybrid": 2.32}], "agreement": {"margin": 0.02, "all methods": {"on_each_member's_sign": {"agree": 4, "disagree": 0}, "on_each_pair's_order": {"agree": 6, "disagree": 0}}, "PBEsol against r²SCAN+rVV10": {"on_each_member's_sign": {"agree": 4, "disagree": 0}, "on_each_pair's_order": {"agree": 6, "disagree": 0}, "mean_difference": -0.37, "mean_absolute_difference_as_percent_of_the_mean_size": 18.0, "mean_absolute_difference_in_changes_between_members_as_percent_of_their_mean_size": 6.5}, "LDA against r²SCAN+rVV10": {"on_each_member's_sign": {"agree": 4, "disagree": 0}, "on_each_pair's_order": {"agree": 6, "disagree": 0}, "mean_difference": -0.427, "mean_absolute_difference_as_percent_of_the_mean_size": 20.8, "mean_absolute_difference_in_changes_between_members_as_percent_of_their_mean_size": 2.7}, "HSE06 against r²SCAN+rVV10": {"on_each_member's_sign": {"agree": 4, "disagree": 0}, "on_each_pair's_order": {"agree": 6, "disagree": 0}, "mean_difference": 1.06, "mean_absolute_difference_as_percent_of_the_mean_size": 51.2, "mean_absolute_difference_in_changes_between_members_as_percent_of_their_mean_size": 16.7}, "dielectric-dependent hybrid against r²SCAN+rVV10": {"on_each_member's_sign": {"agree": 4, "disagree": 0}, "on_each_pair's_order": {"agree": 6, "disagree": 0}, "mean_difference": 0.888, "mean_absolute_difference_as_percent_of_the_mean_size": 43.1, "mean_absolute_difference_in_changes_between_members_as_percent_of_their_mean_size": 13.4}}}]}